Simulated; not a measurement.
{"formula": "Ca3Ce2PuN6", "space_group": "C2/m", "property": "band gap", "method": {"name": "HSE06, without phonons or spin–orbit coupling", "program": "dft", "known_error": "We have no test on such magnets, and in our tests on four magnetic dioxides of actinides HSE06 missed the measured gap by 0.3 eV on average."}, "notes": ["Spin–orbit coupling, which is left out, splits a partly filled f shell, and may change this gap markedly.", "Coordinates of k are in the reciprocal axes of the conventional cell.", "The remaining notes are on the crystal's structure and ground state.", "A partly filled 5f shell has several states in r²SCAN, and a calculation can end in one that is up to 0.1 eV per atom above the lowest, with another gap and another ranking of the magnetic orders.", "r²SCAN puts the filled 5f levels of plutonium too high and the empty ones too low, so the real gap may be much wider than r²SCAN's.", "r²SCAN can choose the wrong magnetic order, or give one to a crystal that really has none."], "caution": "The crystal's structure or ground state is in some doubt; see the notes after the results.", "structure": {"cell": {"a": 6.14, "b": 10.638, "c": 6.046, "beta": 109.64}, "sites": [["Ca", "2a", 0, 0, 0], ["Ca", "4g", 0, 0.3334, 0], ["Ce", "4h", 0, 0.1678, 0.5], ["Pu", "2d", 0, 0.5, 0.5], ["N", "4i", 0.2489, 0, 0.7179], ["N", "8j", 0.2395, 0.3353, 0.7228]], "relaxed_in": "r²SCAN", "starting_structure": "a calculated one from the Alexandria database"}, "values": {"band_gap_eV": 1.74, "gap_type": "direct", "valence_top_at": "zone-boundary point k = (0, 1, 0)", "conduction_bottom_at": "zone-boundary point k = (0, 1, 0)", "least_direct_gap_eV": 1.74, "band_gap_with_spin_orbit_eV": null}, "ground_state": {"method": "r²SCAN", "program": "dft", "energy_above_hull_meV_per_atom": 0, "band_gap_eV": 0.78, "band_gap_with_spin_orbit_eV": 0.64, "magnetic_order": "ferromagnetic", "kind_of_order_is_decided_in_this_method": false}, "notes_on_the_results": {"notes": ["Both edges belong to the majority spin.", "HSE06 with spin–orbit coupling isn't set up here for magnets. The change that the coupling makes in r²SCAN would leave a gap of 1.60 eV, but what it does to this partly filled shell there needn't hold in HSE06.", "The remaining notes are on the crystal's structure and ground state.", "The ground state's moments on plutonium are the spins alone, without the orbital moments that spin–orbit coupling brings. The real moments on plutonium, and their order, may be quite different, or they may vanish.", "The magnetic order is undecided, since the lowest states are too close to rank with confidence.", "The gap depends on the order: in r²SCAN and on the same k-points, another state, with opposed spins and no net moment, has a gap that is 0.08 eV wider.", "A run with spin–orbit coupling can settle in several states, so it was started both afresh and from the saved density of a run without the coupling. The start from the density gives the values with the coupling, since it ended 56 meV per Pu atom below the fresh start, which had a gap of 0.59 eV. These starts can't rule out a still lower state. Each run that read the density was on the DFT code, and its time includes a repeat of the run that saved it."]}, "run_times": {"this_property": ["HSE06 single point with band energies, 2 runs (12 atoms, 36 k-points, bands at 6 k-points, spin-polarised): 4.4 to 5.6 min each on 16 vCPUs (Intel Xeon).", "PBEsol+U single point, 2 runs (12 atoms, 18 k-points, spin-polarised): 17 to 25 s each on 4 vCPUs (Intel Xeon).", "PBEsol+U search for the lowest filling of the orbitals (12 atoms, 18 k-points, spin-polarised, light settings): 1.7 min on 4 vCPUs (Intel Xeon).", "Together these used 2.8 vCPU-hours."]}}